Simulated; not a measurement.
{"formula": "BaCaIrGa", "space_group": "R3m", "property": "electric field gradients and quadrupole couplings", "method": {"name": "r²SCAN+rVV10", "program": "dft", "known_error": "These runs use's own PAW data, which differ from the ground state's."}, "notes": ["The gradients are for atoms at rest. Vzz is the tensor's principal value of largest size. A coupling is the size of eQVzz/h, for the isotope's tabulated quadrupole moment Q (Stone, IAEA, INDC(NDS)-0833, 2021).", "Spin–orbit coupling is left out, which can move the gradients at and beside Ir. In our tests it moved some heavy elements' by next to nothing, and Bi's in Bi₂Se₃ by over half."], "caution": "Some of these results are doubtful; see the notes after them.", "structure": {"cell": {"a": 4.308, "c": 23.859}, "sites": [["Ba", "3a", 0, 0, 0], ["Ca", "3a", 0, 0, 0.169], ["Ir", "3a", 0, 0, 0.7595], ["Ga", "3a", 0, 0, 0.4278]], "relaxed_in": "r²SCAN+rVV10", "starting_structure": "a calculated one from the Alexandria database"}, "values": {"sites": {"Ba": {"Vzz_1e21_V_per_m2": -9.1, "asymmetry": 0.0, "isotope": "137Ba", "quadrupole_coupling_size_MHz": 51.9, "highest_NQR_line_MHz": 26.0}, "Ca": {"Vzz_1e21_V_per_m2": 0.24, "asymmetry": 0.0, "isotope": "43Ca", "quadrupole_coupling_size_MHz": 0.234, "highest_NQR_line_MHz": 0.05}, "Ir": {"Vzz_1e21_V_per_m2": 18.8, "asymmetry": 0.0, "Vzz_axis": "along c", "isotope": "191Ir", "quadrupole_coupling_size_MHz": 371, "highest_NQR_line_MHz": 185}, "Ga": {"Vzz_1e21_V_per_m2": 12.8, "asymmetry": 0.0, "isotope": "69Ga", "quadrupole_coupling_size_MHz": 53.1, "highest_NQR_line_MHz": 26.5}}}, "ground_state": {"method": "r²SCAN+rVV10", "program": "dft", "energy_above_hull_meV_per_atom": 61, "magnetic_order": "none"}, "notes_on_the_results": {"notes": ["By Löwdin's projections in the DFT code, Ir's d orbitals hold 8.23 electrons, and dxy + dx²−y² − (dxz + dyz)/2 − dz² is −0.12, with z along the axis of Vzz. These counts move charge from anions to cations, so they compare only between sites with like neighbours, and to about 0.03 electron. A positive imbalance makes Vzz more positive, but uneven p orbitals, which aren't counted, often outweigh it.", "The gradient at Ir is less sure than the known error says.", "At Ba, Ca and Ga, a coarser mesh of k-points may change the gradient by up to a quarter, or by 0.04 × 10²¹ V/m² where it is small."]}, "run_times": {"this_property": ["r²SCAN+rVV10 single point with electric field gradients (4 atoms, 8,788 k-points): 3.0 min on 4 vCPUs (Intel Xeon).", "r²SCAN+rVV10 single point with electric field gradients on a coarser k-mesh as a check (4 atoms, 3,200 k-points): 83 s on 4 vCPUs (Intel Xeon).", "r²SCAN+rVV10 single point (4 atoms, 2,048 k-points): 38 s on 4 vCPUs (AMD EPYC).", "Together these used 20 vCPU-minutes."]}}